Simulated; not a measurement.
{"material": "amorphous SiO₂/largely crystalline HfO₂ with an oxide layer of 50% Dy and 50% La", "family": "dipole layers between amorphous silica and largely crystalline hafnia", "design": {"dopant": "La", "codopant": "Dy", "share": 50}, "added_cations_1e14_per_cm2": {"Dy": 3.63, "La": 3.63}, "method": "Learned potentials made this structure. NEP89 quenched the two films, and PET-MAD relaxed them, and then, with every mass set to 25 u, melted the middle of the stack at 5000 K, held it at 3200 K for 4.5 ps, cooled it to 1400 K in 9 ps and then to 100 K, and relaxed it. r²SCAN in our DFT code at 500 eV (PAW, Γ point, dipole correction) then relaxed it for up to 12 steps, towards 0.12 eV/Å. Atoms tagged 0 stayed where the potentials put them, and those tagged 2 moved as one body. The undoped stacks' and crystalline oxides' values were calculated beforehand in our DFT code, with the same PAW files. A threshold shift is the vacuum step of a blank, which is the same stack with a layer of HfO₂, less this stack's. The learned potential is poor for open 4f shells, so it melted Y in place of Dy, and only the DFT relaxation tells the two apart. There Dy is trivalent, with its 4f electrons held in the core, so their levels are left out of the gap.", "check_against_measurements": "This method missed its check: for six elements, differences between mean shifts were 0.32 V off, where 0.25 was allowed and predicting no change gives 0.44. That supports a large change's direction, and not its size. The other quantities are unchecked. Measured with Dy alone, in other stacks: about −0.25 V from a 1 nm cap, of which an unknown share reached the interface (Van Elshocht et al., Journal of Vacuum Science and Technology B 27, 209, 2009).", "limits": "There is no silicon channel, gate metal or fixed charge, and the layer was put at the interface by hand. The potentials have no explicit long-range electrostatics. PET-MAD's energies favour large dipoles more than r²SCAN's do, so it probably exaggerates differences between layers. The slab's free faces can set its gap. The melt's height is fixed by an assumed volume for each oxide, which the added thickness mostly repeats.", "note": "This is one small glass. Its step scatters from glass to glass by 0.6 to 1.2 V, depending on the layer, so only the mean of many is a prediction. A state's shares are as our DFT code divides it among the atoms, and another division would give other shares.", "caution": "Some of these results are doubtful; see the notes after them.", "zero_of_the_shifts": "The blank only adds HfO₂ to HfO₂, which should shift nothing, yet its vacuum step lies 0.26 ± 0.05 V from that of the stack with no layer, for an unknown cause. So the zero of these shifts is unsure by about that much, and those from the blank were mostly more negative than the measured ones.", "threshold_shift_of_all_cells_V": {"mean": -0.479, "standard_error": 0.073, "cells": 128, "mean_from_the_stack_with_no_layer": -0.215}, "r2SCAN": {"vacuum_step_hafnia_less_silica_eV": -0.518, "slab_gap_eV": 4.405, "highest_filled_state_shares": {"O": 0.95, "Si": 0.0, "Hf": 0.04, "Dy": 0.0, "La": 0.0}, "lowest_empty_state_shares": {"O": 0.43, "Si": 0.09, "Hf": 0.05, "Dy": 0.02, "La": 0.42}, "threshold_shift_V": -1.066, "largest_force_left_eV_per_angstrom": 0.104, "dopants": {"Dy": {"effective_coordination_number": 5.15, "oxygen_bond_angstrom": 2.236, "share_of_its_oxygens_on_Si": 0.7, "share_of_its_oxygens_on_Hf": 0.45}, "La": {"effective_coordination_number": 5.12, "oxygen_bond_angstrom": 2.407, "share_of_its_oxygens_on_Si": 0.52, "share_of_its_oxygens_on_Hf": 0.43}}, "Si_O_Si_bridges": 38, "oxygens_on_one_Si": 20, "O_O_bonds": 0}, "structure_from_the_learned_potentials": {"cell_angstrom": [10.5, 10.5, 29.0], "elements": "O O Si O O O O Si O O O Si O O O Si O Si Si O O O O O O O Si O Si Si O O O Si O O Si O Si O Si O O O O Si O O Si O Si O O O O Si O O Si O O Si Si O O Si Si O Si Si O O O Hf O Hf O Hf Hf Hf Hf Hf O O O O O Hf O O O O O O O Hf O Hf O Hf O Hf O O Hf O Hf O Hf O O O Hf O O O O Hf O O O O O Hf O Hf Hf O O O Hf O Hf O O O O Hf O Hf O O O O Dy O La O O La Dy Dy La O O O La Dy O O O O O O", "tags": "01110110011110011111010011011001010100000110011000001100011110110000110111122212122222121112121122212221112212111122212212121121121111112222212111111111111111111111", "positions_angstrom": [[8.967, 6.445, 8.18], [9.365, 0.426, 13.558], [9.963, 5.49, 11.94], [4.873, 6.629, 9.855], [9.405, 0.626, 8.066], [9.39, 4.955, 10.397], [3.648, 2.687, 13.71], [9.169, 3.607, 6.311], [5.308, 5.463, 5.352], [6.082, 1.47, 11.213], [9.671, 8.15, 17.964], [6.038, 7.492, 16.191], [2.602, 8.467, 12.25], [7.286, 8.563, 7.944], [1.901, 3.538, 7.593], [10.278, 0.702, 12.211], [9.237, 0.843, 10.885], [2.056, 4.306, 8.977], [8.844, 0.082, 9.464], [2.748, 9.727, 9.83], [4.008, 9.13, 7.433], [3.672, 4.634, 9.062], [6.119, 5.39, 7.785], [0.86, 5.498, 8.853], [3.236, 0.539, 12.177], [5.532, 7.288, 12.113], [3.455, 10.267, 8.428], [7.274, 0.403, 9.246], [2.387, 9.856, 11.406], [6.698, 5.622, 6.233], [3.082, 10.198, 5.271], [5.168, 4.682, 11.794], [2.336, 0.606, 7.604], [6.561, 8.279, 11.27], [7.866, 4.524, 5.886], [0.568, 2.034, 12.618], [9.377, 0.523, 6.439], [7.292, 7.122, 5.877], [1.704, 3.716, 5.99], [3.676, 7.601, 5.137], [1.979, 0.696, 6.009], [0.811, 10.095, 11.656], [5.71, 7.294, 17.871], [3.804, 6.419, 7.317], [4.608, 0.813, 8.951], [1.869, 6.998, 12.494], [7.428, 9.116, 12.303], [8.884, 2.026, 5.987], [8.414, 7.812, 8.854], [9.402, 3.874, 7.896], [4.685, 5.792, 8.508], [0.396, 0.261, 5.862], [1.744, 3.361, 10.199], [0.532, 4.597, 12.761], [2.661, 4.949, 5.427], [9.754, 5.168, 8.801], [0.123, 4.007, 5.629], [0.458, 8.708, 15.53], [3.732, 1.082, 13.669], [8.595, 5.249, 12.744], [7.52, 7.408, 10.211], [7.172, 8.71, 6.31], [0.299, 8.405, 19.118], [2.995, 5.987, 11.78], [8.358, 9.813, 5.941], [4.127, 9.036, 5.816], [3.829, 6.07, 5.734], [2.122, 2.226, 5.434], [4.62, 6.144, 11.415], [5.836, 0.417, 10.001], [5.762, 9.239, 5.644], [9.36, 9.012, 9.414], [7.181, 0.587, 15.834], [3.846, 3.244, 18.321], [7.346, 2.833, 13.324], [3.794, 9.333, 22.328], [0.293, 5.452, 23.808], [2.041, 1.497, 23.432], [5.073, 0.236, 16.195], [7.29, 4.089, 22.338], [5.695, 5.665, 19.553], [2.043, 6.749, 23.436], [9.032, 5.5, 21.856], [7.294, 7.897, 23.863], [9.03, 0.249, 21.845], [0.292, 7.895, 23.859], [2.17, 4.554, 18.09], [0.292, 4.086, 22.333], [3.894, 9.579, 20.051], [7.663, 6.656, 19.364], [9.091, 2.842, 18.763], [5.545, 8.219, 22.047], [7.186, 4.324, 20.218], [2.041, 5.498, 21.853], [1.696, 9.086, 18.671], [9.129, 0.841, 19.79], [7.29, 2.644, 23.861], [7.292, 9.335, 22.328], [9.039, 2.973, 22.044], [7.62, 8.484, 18.444], [9.041, 8.219, 22.044], [0.291, 9.334, 22.33], [7.287, 0.202, 23.802], [0.513, 1.347, 19.399], [7.742, 1.985, 17.288], [10.255, 9.462, 20.209], [9.038, 1.499, 23.43], [5.54, 2.973, 22.047], [3.856, 8.369, 18.233], [5.544, 5.501, 21.855], [3.844, 4.292, 20.167], [3.042, 0.296, 14.897], [9.022, 4.996, 19.638], [4.034, 1.661, 19.583], [3.794, 0.199, 23.801], [2.044, 2.97, 22.042], [0.292, 2.642, 23.854], [2.348, 0.518, 19.116], [5.539, 0.25, 21.843], [3.793, 7.894, 23.859], [7.267, 9.526, 20.21], [2.042, 8.22, 22.044], [5.324, 4.574, 17.979], [5.544, 6.748, 23.441], [3.445, 10.251, 17.434], [0.4, 3.123, 17.682], [5.54, 1.495, 23.431], [2.7, 7.37, 16.932], [3.798, 6.812, 19.61], [0.284, 0.202, 23.801], [5.621, 0.362, 19.78], [0.384, 4.311, 20.244], [2.131, 5.591, 19.803], [7.072, 1.609, 19.286], [0.622, 6.922, 19.663], [2.228, 2.069, 17.733], [7.289, 5.452, 23.818], [9.041, 6.75, 23.44], [3.789, 2.642, 23.861], [3.792, 4.086, 22.335], [2.039, 0.247, 21.848], [7.689, 3.529, 16.077], [3.792, 5.452, 23.81], [9.73, 1.734, 16.45], [9.312, 9.959, 15.925], [4.914, 8.63, 15.771], [0.621, 6.34, 16.378], [5.853, 9.818, 18.033], [0.388, 6.865, 11.765], [9.587, 3.177, 14.373], [2.552, 8.671, 15.143], [2.237, 3.469, 12.203], [5.773, 3.93, 15.055], [5.585, 9.377, 10.49], [0.593, 4.008, 15.847], [5.259, 0.674, 14.09], [7.178, 3.779, 11.348], [7.145, 0.586, 13.072], [1.899, 6.804, 14.078], [7.518, 8.211, 16.342], [5.905, 6.147, 15.373], [5.142, 2.157, 16.885], [8.651, 10.453, 18.06], [9.871, 5.073, 17.857]]}, "structure_after_r2SCAN": {"cell_angstrom": [10.5, 10.5, 29.0], "elements": "O O Si O O O O Si O O O Si O O O Si O Si Si O O O O O O O Si O Si Si O O O Si O O Si O Si O Si O O O O Si O O Si O Si O O O O Si O O Si O O Si Si O O Si Si O Si Si O O O Hf O Hf O Hf Hf Hf Hf Hf O O O O O Hf O O O O O O O Hf O Hf O Hf O Hf O O Hf O Hf O Hf O O O Hf O O O O Hf O O O O O Hf O Hf Hf O O O Hf O Hf O O O O Hf O Hf O O O O Dy O La O O La Dy Dy La O O O La Dy O O O O O O", "tags": "01110110011110011111010011011001010100000110011000001100011110110000110111122212122222121112121122212221112212111122212212121121121111112222212111111111111111111111", "positions_angstrom": [[8.967, 6.445, 8.18], [9.411, 0.362, 13.418], [9.842, 5.512, 11.886], [4.898, 6.647, 9.825], [9.405, 0.626, 8.066], [9.348, 4.914, 10.356], [3.659, 2.623, 13.557], [9.169, 3.607, 6.311], [5.308, 5.463, 5.352], [6.084, 1.477, 11.141], [9.684, 7.915, 17.537], [6.078, 7.354, 15.77], [2.5, 8.466, 12.219], [7.286, 8.563, 7.944], [1.901, 3.538, 7.593], [10.286, 0.68, 12.075], [9.175, 0.867, 10.829], [2.056, 4.308, 8.978], [8.81, 0.071, 9.432], [2.75, 9.603, 9.748], [4.008, 9.13, 7.433], [3.676, 4.632, 9.045], [6.119, 5.39, 7.785], [0.86, 5.498, 8.853], [3.188, 0.521, 11.966], [5.469, 7.317, 12.084], [3.455, 10.267, 8.428], [7.249, 0.374, 9.175], [2.335, 9.812, 11.291], [6.698, 5.622, 6.233], [3.082, 10.198, 5.271], [5.101, 4.701, 11.784], [2.336, 0.606, 7.604], [6.554, 8.258, 11.256], [7.866, 4.524, 5.886], [0.597, 1.994, 12.478], [9.377, 0.523, 6.439], [7.292, 7.122, 5.877], [1.704, 3.716, 5.99], [3.676, 7.601, 5.137], [1.979, 0.696, 6.009], [0.758, 10.071, 11.438], [5.762, 7.093, 17.443], [3.804, 6.419, 7.317], [4.608, 0.813, 8.951], [1.816, 6.957, 12.339], [7.467, 9.055, 12.27], [8.884, 2.026, 5.987], [8.414, 7.812, 8.854], [9.402, 3.874, 7.896], [4.685, 5.792, 8.508], [0.396, 0.261, 5.862], [1.751, 3.364, 10.196], [0.377, 4.586, 12.701], [2.661, 4.949, 5.427], [9.754, 5.168, 8.801], [0.123, 4.007, 5.629], [0.483, 8.519, 15.193], [3.701, 1.022, 13.449], [8.444, 5.338, 12.628], [7.503, 7.39, 10.188], [7.172, 8.71, 6.31], [0.311, 8.152, 18.691], [2.936, 6.022, 11.551], [8.358, 9.813, 5.941], [4.127, 9.036, 5.816], [3.829, 6.07, 5.734], [2.122, 2.226, 5.434], [4.589, 6.162, 11.371], [5.835, 0.402, 9.971], [5.762, 9.239, 5.644], [9.35, 9.012, 9.411], [7.198, 0.428, 15.42], [3.856, 2.984, 17.96], [7.324, 2.804, 13.165], [3.799, 9.038, 21.901], [0.298, 5.157, 23.381], [2.046, 1.202, 23.004], [5.07, 0.036, 15.853], [7.295, 3.794, 21.911], [5.734, 5.418, 19.125], [2.048, 6.454, 23.009], [9.037, 5.204, 21.429], [7.299, 7.602, 23.436], [9.035, -0.046, 21.418], [0.297, 7.6, 23.431], [2.203, 4.321, 17.693], [0.297, 3.791, 21.906], [3.906, 9.308, 19.658], [7.682, 6.379, 18.927], [9.098, 2.589, 18.438], [5.55, 7.924, 21.62], [7.163, 4.058, 19.779], [2.046, 5.203, 21.425], [1.712, 8.833, 18.281], [9.148, 0.583, 19.41], [7.295, 2.349, 23.433], [7.297, 9.04, 21.901], [9.044, 2.678, 21.617], [7.652, 8.239, 18.04], [9.046, 7.924, 21.617], [0.296, 9.039, 21.902], [7.292, -0.093, 23.375], [0.529, 1.082, 19.008], [7.722, 1.748, 16.978], [10.24, 9.176, 19.791], [9.043, 1.204, 23.003], [5.545, 2.678, 21.619], [3.907, 8.107, 17.866], [5.548, 5.206, 21.427], [3.853, 4.016, 19.759], [3.012, 0.217, 14.655], [9.028, 4.702, 19.21], [4.047, 1.389, 19.212], [3.798, -0.096, 23.374], [2.049, 2.675, 21.614], [0.297, 2.347, 23.426], [2.363, 0.247, 18.752], [5.544, -0.045, 21.415], [3.798, 7.599, 23.431], [7.256, 9.228, 19.796], [2.047, 7.924, 21.617], [5.266, 4.389, 17.525], [5.549, 6.453, 23.014], [3.449, 9.976, 17.057], [0.441, 2.867, 17.373], [5.545, 1.2, 23.004], [2.766, 7.135, 16.57], [3.846, 6.546, 19.218], [0.289, -0.093, 23.374], [5.629, 0.106, 19.385], [0.417, 4.032, 19.798], [2.164, 5.346, 19.396], [7.099, 1.345, 18.978], [0.65, 6.656, 19.195], [2.261, 1.817, 17.384], [7.294, 5.157, 23.391], [9.046, 6.455, 23.013], [3.794, 2.347, 23.433], [3.797, 3.791, 21.908], [2.044, -0.048, 21.421], [7.682, 3.36, 15.881], [3.797, 5.157, 23.383], [9.726, 1.539, 16.149], [9.309, 9.743, 15.56], [4.943, 8.47, 15.367], [0.715, 6.083, 16.032], [5.882, 9.604, 17.628], [0.313, 6.854, 11.676], [9.541, 3.038, 14.222], [2.551, 8.573, 14.886], [2.16, 3.521, 12.214], [5.735, 3.813, 14.87], [5.594, 9.373, 10.48], [0.723, 3.738, 15.53], [5.211, 0.54, 13.788], [7.102, 3.792, 11.243], [7.178, 0.556, 12.978], [1.971, 6.606, 13.883], [7.553, 8.063, 15.925], [5.95, 6.016, 14.951], [5.232, 1.911, 16.634], [8.645, 10.218, 17.679], [9.874, 4.801, 17.443]]}, "notes_on_the_results": {"known_limit": "Where our DFT code holds a lanthanide's 4f shell in the core, it uses pslibrary's PAW files with an added f projector. That projector was set by agreement with VASP, so a repeat in VASP isn't wholly independent. "}, "run_times": ["melt and quench of 2 cells with the learned potential PET-MAD, 64 runs (164 atoms): 2,774 to 5,912 s each on 4 vCPUs (AMD EPYC, Intel Xeon).", "r²SCAN relaxation in our DFT code, 128 runs (164 atoms): 111 to 2,070 s each on 16 vCPUs (AMD EPYC, Intel Xeon).", "HSE06 single point in our DFT code, 4 runs (164 atoms): 469 to 1,177 s each on 16 vCPUs (AMD EPYC, Intel Xeon)."]}